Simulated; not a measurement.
{"formula": "Bi3Sb2", "space_group": "Cm", "property": "band gap", "method": {"name": "HSE06, without phonons or spin–orbit coupling, but for the values that name the coupling", "program": "dft", "known_error": "In our tests HSE06 closed several narrow gaps, of up to 0.3 eV, and an optical one of 0.75 eV. A zero can also be false where the real crystal has a lower symmetry."}, "caution": "The crystal's structure or ground state is in some doubt; see the notes after the results.", "structure": {"cell": {"a": 7.698, "b": 22.258, "c": 4.692, "beta": 123.08}, "sites": [["Bi", "2a", 0, 0, 0], ["Bi", "2a", 0.4739, 0, 0.4061], ["Bi", "4b", 0.0038, 0.1992, -0.0019], ["Bi", "4b", 0.004, 0.3973, -0.0033], ["Sb", "4b", 0.4679, 0.3999, 0.3966], ["Sb", "4b", 0.4686, 0.2012, 0.396]], "relaxed_in": "r²SCAN+rVV10", "starting_structure": "a guess, made by putting other elements into another crystal's structure, and relaxing or resizing it with learned potentials"}, "values": {"band_gap_eV": 0.0, "band_gap_with_spin_orbit_eV": 0.0}, "ground_state": {"method": "r²SCAN+rVV10", "program": "dft", "energy_above_hull_meV_per_atom": 7, "band_gap_eV": 0.0, "band_gap_with_spin_orbit_eV": 0.0, "magnetic_order": "none"}, "notes_on_the_results": {"notes": ["The valence and conduction bands overlap, by at least 0.04 eV.", "When HSE06 is made self-consistent with spin–orbit coupling, any gap is still under 0.05 eV.", "The remaining notes are on the crystal's structure and ground state.", "The ground state's bands, in r²SCAN+rVV10, touch or overlap only slightly, and that functional can close a real gap."]}, "run_times": {"this_property": ["HSE06 single point with band energies (10 atoms, 48 k-points, bands at 10 k-points): 35 s on 16 vCPUs (AMD EPYC).", "HSE06+SOC single point with band energies (10 atoms, 48 k-points, bands at 3 k-points): 4.3 min on 32 vCPUs (AMD EPYC).", "Together these used 2.5 vCPU-hours."]}}